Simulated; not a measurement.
{"formula": "GeSe0.75S1.25", "space_group": "I-42d", "property": "random alloy", "of": {"alloy": "Ge(Se1-xSx)2", "x": 0.625}, "method": {"name": "r²SCAN+rVV10 on a special quasirandom cell of 96 atoms, at 0 K and without the entropy of mixing; the gap is HSE06's without spin–orbit coupling, self-consistent on one k-point, plus what a dense mesh adds in the end members, and with degenerate band edges averaged", "program": "The DFT code, and icet 4.0 for the arrangement", "known_error": "In our tests on 150 semiconductors to which it gave 1 to 4 eV, HSE06 missed the measured gap by 0.3 eV on average, and was up to about 1 eV too narrow in ionic ones."}, "notes": ["The distances are means over each shared site's 2 nearest atoms."], "caution": "Some of these results are doubtful; see the notes after them.", "structure": {"cell": {"a": 5.663, "c": 9.264}, "sites": [["Ge", "4a", 0, 0, 0], [{"Se": 0.375, "S": 0.625}, "8d", 0.2398, 0.25, 0.125]], "relaxed_in": "r²SCAN+rVV10", "starting_structure": "one between the relaxed GeSe2 and GeS2, both begun in the structure of GeSe2, which is a calculated one from the Materials Project"}, "values": {"band_gap_eV": 2.84, "band_gap_with_spin_orbit_eV": 2.81, "gap_type": null, "bowing_at_this_x_eV": null, "end_members_gaps_in_this_structure_eV": {"GeSe2": 2.37, "GeS2": 3.56}, "mixing_energy_meV_per_atom": 5.5, "interaction_parameter_eV_per_shared_site": 0.035, "formation_energy_eV_per_atom": -0.357, "density_g_per_cm3": 3.84, "volume_Å3_per_atom": 24.75, "volume_above_vegards_law_percent": 0.5, "mean_nearest_neighbour_distances_Å": {"Ge–Se": 2.36, "Ge–S": 2.23}}, "ground_state": {"method": "r²SCAN+rVV10", "program": "dft", "energy_above_hull_meV_per_atom": 6}, "notes_on_the_results": {"notes": ["The valence top has only 43% of its weight at Γ, unlike an end member's, so the gap counts as neither direct nor indirect. It may be narrower in a larger cell.", "The gap with spin–orbit coupling is HSE06's, less the 0.03 eV that the coupling takes from r²SCAN+rVV10's gap in this cell.", "The bowing has no value, since a band edge is unlike the end members'. Taken as they stand, the gaps would give 1.16 eV.", "The structure is the supercell's average, in GeSe2's symmetry, and the atoms lie up to 0.17 Å from its sites. A learned potential took the relaxation's first steps, and DFT finished it.", "The formation energy is relative to diamond Ge, orthorhombic S₈ and trigonal Se."]}, "run_times": {"this_property": ["r²SCAN+rVV10 single point, 2 runs (6 atoms): 11 s (75 k-points, spin-polarised) and 11 s (245 k-points) on 4 vCPUs (Intel Xeon 6975P-C).", "r²SCAN+rVV10 relaxation (6 atoms, 75 k-points, 7 steps): 14 s on 4 vCPUs (Intel Xeon Platinum 8488C).", "r²SCAN+rVV10 single point with band energies, 3 runs (6 atoms, 75 k-points): from 5 s (bands at 6 k-points) to 13 s (bands at 29 k-points) on 4 vCPUs (Intel Xeon), summing to 28 s.", "The learned potential PET-MAD, first guess at the structure, which DFT may not use (6 atoms): 13 s on 4 vCPUs (AMD EPYC).", "r²SCAN+rVV10 single point, 5 runs (6 atoms): from 6 s (75 k-points, spin-polarised) to 10 s (128 k-points) on 4 vCPUs (AMD EPYC), summing to 38 s.", "r²SCAN+rVV10 relaxation, 2 runs (6 atoms, 75 k-points, 6 steps): 11 s each on 4 vCPUs (AMD EPYC).", "r²SCAN+rVV10 relaxation (96 atoms, 2×2×2 k-mesh, 6 steps): 2.6 min on 16 vCPUs (AMD EPYC).", "r²SCAN+rVV10 single point with band energies, 5 runs (6 atoms): from 5 s (75 k-points, bands at 18 k-points) to 9 s (75 k-points, bands at 61 k-points) on 4 vCPUs (AMD EPYC), summing to 32 s.", "r²SCAN+rVV10 single point with band energies (96 atoms, 1 k-point, bands at 15 k-points): 2.2 min on 16 vCPUs (AMD EPYC).", "The learned potential PET-MAD, relaxations of the shaken end members, with the choice of their supercell (96 atoms): 49 s on 4 vCPUs (AMD EPYC).", "HSE06 single point with band energies, 4 runs (6 atoms, bands at 6 k-points): from 10 s to 26 s (both of those: 75 k-points) on 16 vCPUs (AMD EPYC), summing to 68 s.", "icet and the learned potential PET-MAD, search for a special quasirandom structure, and its relaxation to start DFT from (96 atoms): 62 s on 4 vCPUs (AMD EPYC).", "r²SCAN+rVV10+SOC single point with band energies, 2 runs (6 atoms, 16 k-points, bands at 6 k-points): 10 to 14 s each on 4 vCPUs (AMD EPYC).", "r²SCAN+rVV10+SOC single point with band energies (96 atoms, 1 k-point, bands at 2 k-points): 2.6 min on 16 vCPUs (AMD EPYC).", "HSE06 single point with unfolded bands (96 atoms, 1 k-point, bands at 6 k-points): 39 min on 32 vCPUs (AMD EPYC).", "Together these used 24 vCPU-hours.", "Its runs, timed or not, include those on its pure end members."]}}